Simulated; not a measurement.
{"step": "CH3CH(CH3)OH* → CH3CH(CH3)O* + H*", "covered_by": "tmm*, 3 in the cell, or 2.9 a nm²", "abbreviations": {"tmm": "trimethylenemethane, C4H6"}, "face": "Ru(0001)", "about": "Part of a network of reactions for the thermal atomic layer deposition of Ru on itself. The slab was cut from the crystal at rev-vdW-DF2's lattice (a = 2.711, c = 4.276 Å), and is 6.4 Å thick, with its lowest 50% of atoms held. In rev-vdW-DF2's tests of this slab with Cl, CO and an adatom, a finer k-mesh than the energies' moved an energy of adsorption by up to 0.01 eV (0.5%), a wider cell (where the site was the same) by 0.01 eV (0.6%), and more held layers by 0.07 eV (3.3%), where the percentages are of those energies' mean size.", "method": "Plane-wave PAW DFT in our DFT code. rev-vdW-DF2 made the structures and vibrations, from starts that learned potentials proposed, and r²SCAN+rVV10, optB88-vdW and RPBE are single points on those structures. optB88-vdW is close kin to rev-vdW-DF2, so their agreement shows little. RPBE has no dispersion, so it binds large fragments too weakly, to the slab and to each other. A star marks what is adsorbed. Energies are electronic, with no zero-point energy unless they say so. PET-MAD ran with D3 dispersion. The slab is Ru64, with its lowest 32 atoms held, in a cell of 1.02 nm² by 25 Å, with a dipole correction. Its k-mesh is 2×2 shifted for structures and 3×3 shifted for energies, which are extrapolated from a Gaussian smearing of 0.2 eV. Each energy had a search for lower electronic states. rev-vdW-DF2's also tested for a magnet, and the other methods have spin only where it found one. In a bond or a structure the slab's atoms are marked (s) and the layer's (l), and z is from the slab's highest atom under the layer alone. Atoms count as bonded within 1.22 times the sum of their covalent radii plus 0.1 Å, and hollows of different stacking aren't told apart. Wavenumbers are with the slab held still, so by the reduced mass the stretch of a bond to one of its atoms is too low, by up to about half where that atom is much the lighter. The layer is held still too, so the stretch of a heavy atom's bond to one of its light atoms can be several times too low. The layer's copies are spectators, and whatever the equation names is added to them. Every structure has that same count, which stay whole on the slab but are arranged anew, and its energy is taken against the layer alone, as its own search arranged it, which needn't be the lowest way. What is added can squeeze the spectators into the rest of a small cell, which can cost more than on a wide face at this coverage. Only a metal atom that is added, bare or in a complex, may bond to spectators, and not if one of its ligands is their like. Any other bond to one counts as another species, and so as another step. Whether such a layer would form, or last at a process's temperature, isn't tested here. Each reactant and product is at its lowest found, in a cell of its own with the whole layer.", "the_layer_alone_in_rev-vdW-DF2": {"copies_by_their_bonds": {"C to 1 Ru (×3)": 2, "C to 1 Ru (×4)": 1}}, "search": "The learned potential PET-MAD began 18 scans and 40 guesses with the bonds half made, tried tops in 80 further arrangements of the spectators, and refined the lowest. DFT tried 3 of its lowest paths, and a lower one may exist. Moves between sites, of the spectators too, are taken to be faster than the step.", "known_errors": ["Against 15 barriers of small molecules on Ru, Rh, Ir and NiAl, derived from measurements (three are those of functionals that match molecular beams, one of them RPBE), the mean absolute error was 0.41 eV (46% of the mean size) in rev-vdW-DF2, 0.50 (55%) in r²SCAN+rVV10, 0.35 (39%) in optB88-vdW and 0.16 (18%) in RPBE. On average rev-vdW-DF2 put the 7 from the gas 0.56 eV (77%) too low, the 5 splittings on the surface 0.29 eV (31%) too low and the 3 recombinations 0.28 eV (22%) too high. In rev-vdW-DF2, 29 differences between them of over 0.2 eV (0.87 on average) were 58% off, and 86% had the right sign. So rev-vdW-DF2 missed our pass mark (0.2 eV and 25%, with differences under 50% off and 85% right in sign). RPBE met it. Trends between faces are barely tested. No measured case had a halogen, a precursor or a large ligand, or was on Mo or a silicide.", "That check is of clean faces. Among spectators only two values were checked, water's binding among O on Ru and CO's barrier to burning among O on Rh (with 0.44 of a layer, against the measured 0.5), and the mean absolute error was 0.18 eV (20% of the mean size) in rev-vdW-DF2, 0.33 (37%) in r²SCAN+rVV10, 0.18 (21%) in optB88-vdW and 0.27 (30%) in RPBE. These are too few for a pass.", "A lower arrangement may exist. A fragment that is no step's reactant has seldom had such a start.", "Of 161 random states and tops on covered faces, a search twice as long from another seed found one lower by over 0.1 eV for 29 (18%), by 1.12 eV at most, and only a higher one for 25. It found one for 1 of the 2 that had none.", "In 14 random cases with no spin in the narrower cells, VASP's r²SCAN+rVV10 gave the saddles' heights over their two ends within 0.008 eV of this program's on average (1.0% of their mean size), and 0.04 eV at worst."], "outcome": "The top is a saddle that was converged on DFT's forces, with a negative curvature along its mode. DFT relaxations from its two sides gave the structures before and after it. Those could stop at 0.05 eV/Å, so either may be a shelf and no true minimum.", "top_above_the_reactants_eV": {"covered": {"rev-vdW-DF2": 0.94, "r²SCAN+rVV10": 0.84, "optB88-vdW": 1.06, "RPBE": 2.27, "range": "1.43 eV, 112% of their mean size (0.22 eV without RPBE)"}, "clean": {"rev-vdW-DF2": 0.7, "r²SCAN+rVV10": 0.75, "optB88-vdW": 0.75, "RPBE": 0.87}}, "top_above_the_free_molecule_eV": {"covered": {"rev-vdW-DF2": 0.6, "r²SCAN+rVV10": 0.44, "optB88-vdW": 0.61, "RPBE": 2.37, "range": "1.93 eV, 192% of their mean size (0.17 eV without RPBE)", "signs": "agree"}, "clean": {"rev-vdW-DF2": -0.22, "r²SCAN+rVV10": -0.36, "optB88-vdW": -0.22, "RPBE": 0.84}}, "rise_of_the_top_from_the_clean_face_eV": {"rev-vdW-DF2": 0.81, "r²SCAN+rVV10": 0.8, "optB88-vdW": 0.82, "RPBE": 1.53, "range": "0.73 eV, 74% of their mean size (0.02 eV without RPBE)", "signs": "agree"}, "rates": {"about": "By transition-state theory, at kT/h over the highest in free energy of the top and the two sides, with no tunnelling, diffusion or count of equivalent paths. Where two fragments meet, a constant is per site, and is to be multiplied by both coverages. The adsorbate's atoms vibrate harmonically on a rigid slab, with imaginary modes and those under 50 cm⁻¹ raised to that, which understates the entropy of what is loosely bound. They leave out the layer's own vibrations and the entropy of its arrangements. The products apart have no energy here, so no rise to them is counted.", "°C": [200, 300, 400], "forward": {"rev-vdW-DF2_zero_point_change_to_the_top_eV": -0.23, "rev-vdW-DF2_prefactor_over_the_top_at_300_°C_per_s": "5.7e+10", "log10_rate_constant_per_s": {"rev-vdW-DF2": [3.2, 4.5, 5.4], "r²SCAN+rVV10": [4.2, 5.3, 6.2], "optB88-vdW": [1.8, 3.4, 4.5], "RPBE": [-11.0, -7.2, -4.5], "range": [15.2, 12.5, 10.7], "range_without_RPBE": [2.4, 1.9, 1.7]}}, "from_the_gas": {"about": "Of an ideal gas that is trapped at every collision, and then either leaves or takes this step, on 15 sites a nm². It assumes a free way to where the path begins, which may be a ready hole in the layer, so the real chance may be orders of magnitude lower.", "collisions_per_site_and_s_at_10_Pa": [10000.0, 9500.0, 8700.0], "log10_chance_per_collision_if_the_way_in_is_free": {"rev-vdW-DF2": [-9.4, -8.5, -7.8], "r²SCAN+rVV10": [-7.7, -7.1, -6.6], "optB88-vdW": [-9.5, -8.6, -7.9], "RPBE": [-28.3, -24.1, -21.1], "range": [20.6, 17.0, 14.5], "range_without_RPBE": [1.8, 1.5, 1.3]}}}, "in_rev-vdW-DF2": {"apart": {"CH3CH(CH3)OH*": "it lies clear of the slab", "H*": "H to 3 Ru"}, "along_the_path": {"before": {"eV_against_the_top_on_the_structures_mesh": -0.56, "parting_O11–H12_Å": 0.99, "bonded": "no bond to the slab"}, "top": {"eV_against_the_top_on_the_structures_mesh": 0.0, "parting_O11–H12_Å": 1.42, "bonded": "O to 1 Ru; H to 2 Ru"}, "after": {"eV_against_the_top_on_the_structures_mesh": -0.5, "parting_O11–H12_Å": 2.3, "bonded": "O to 1 Ru; H to 2 Ru"}}, "at_the_top": {"bonds_to_the_slab_Å": {"O11–Ru(s)": [2.23], "H12–Ru(s)": [1.95, 1.96]}, "own_bonds_Å": {"C1–C5": 1.52, "C5–C7": 1.52, "C5–O11": 1.42}, "bader_charge_e": -0.39, "bader_charges_e": {"C1": 0.01, "C5": 0.52, "C7": 0.03, "O11": -0.98}, "work_function_eV": {"the_layer_alone": 4.04, "with_it": 3.98}, "wavenumbers_cm-1": "1100i 93 94 119 155 169 221 254 310 398 433 517 604 814 882 909 918 974 1078 1106 1141 1245 1272 1332 1352 1415 1417 1432 1442 2487 2893 2940 2972 2998 3005 3035", "to_the_nearest_spectators_Å": ["H3–H(l) 2.16", "O11–H(l) 2.22", "O11–H(l) 2.27"], "structure_Å": "C1 0.00 0.00 3.39; H2 -0.44 -0.84 3.95; H3 -0.67 0.24 2.54; H4 0.07 0.88 4.05; C5 1.38 -0.36 2.85; H6 1.25 -1.22 2.12; C7 2.30 -0.83 3.98; H8 3.28 -1.15 3.60; H9 1.84 -1.67 4.52; H10 2.46 0.00 4.69; O11 1.96 0.75 2.18; H12 1.03 1.28 1.26; Ru(s) 2.41 0.69 0.00; Ru(s) -0.30 0.71 -0.05; H(l) -1.33 2.31 2.56; H(l) 4.14 0.48 2.46; H(l) 2.72 2.87 2.49"}}, "notes": ["CH3CH(CH3)OH* is bound differently on the clean face (O to 1 Ru), so the two faces' values are of unlike states.", "In RPBE the reactant lies above the free molecule at this structure, so barriers and rates from that state mean little there."], "run_times": ["a search for a fragment's layers with the learned potential PET-MAD (124 atoms): 1,843 s on 16 vCPUs (AMD EPYC).", "anneals by molecular dynamics, and relaxations with a learned potential, and not DFT (94 atoms): 102 s on one shared H100.", "relaxations with a learned potential, and not DFT (94 atoms): 1 s on one shared H100.", "rev-vdW-DF2 relaxation of a slab in our DFT code, 4 runs (94 atoms): 94 to 155 s each on 16 vCPUs (AMD EPYC).", "rev-vdW-DF2 single point on a slab in our DFT code, with a search for lower electronic states, 3 runs (94 to 106 atoms): 31 to 424 s each on 16 vCPUs (AMD EPYC, Intel Xeon).", "a search for a fragment's poses with the learned potential PET-MAD (76 atoms): 499 s on 16 vCPUs (AMD EPYC).", "a search for a step's saddles with the learned potential PET-MAD, 2 runs (76 to 106 atoms): 383 to 1,311 s each on 16 vCPUs (AMD EPYC, Intel Xeon).", "a search for a fragment's poses among spectators with the learned potential PET-MAD (106 atoms): 538 s on 16 vCPUs (Intel Xeon).", "rev-vdW-DF2 search for a saddle and its ends in our DFT code, with the learned potential PET-MAD choosing the steps (106 atoms): 1,280 s on 16 vCPUs (Intel Xeon).", "r²SCAN+rVV10 single point on a slab in our DFT code, with a search for lower electronic states, 2 runs (94 to 106 atoms): 135 to 504 s each on 16 vCPUs (AMD EPYC, Intel Xeon).", "optB88-vdW single point on a slab in our DFT code, with a search for lower electronic states, 2 runs (94 to 106 atoms): 70 to 95 s each on 16 vCPUs (AMD EPYC, Intel Xeon).", "RPBE single point on a slab in our DFT code, with a search for lower electronic states, 2 runs (94 to 106 atoms): 39 to 50 s each on 16 vCPUs (AMD EPYC).", "rev-vdW-DF2 force constants of an adsorbate by finite differences in our DFT code, 2 runs (106 atoms): 654 to 846 s each on 16 vCPUs (AMD EPYC, Intel Xeon)."]}